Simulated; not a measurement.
{"formula": "Sc3Rh4Ga2", "space_group": "P-3m1", "property": "orbital make-up of the electronic states", "method": {"name": "r²SCAN, with Löwdin's projections of the states", "program": "our DFT code", "known_error": "In our tests on 61 crystals, our DFT code and VASP agreed within 0.05 eV on a centre and 1 point on a share nine times in ten, but another choice of orbitals often changes a share by 10 to 60% of itself, and typically moves a centre by 0.1 eV, or by 0.3 for an early metal's d and 0.7 for a metal's p."}, "notes": ["Our DFT code projects the states on free atoms' orbitals, made orthogonal by Löwdin's method, and our own script averages over energy, so counts and shares are approximate.", "A shell's centre is the mean energy of the middle 80% of its filled states, over all its element's atoms, and its marks are the means around their 10% and 90% points. Its count includes its share of the bonds, so a formally empty shell has one too.", "Energies are from the Fermi level, and states are counted down to −12 eV, or −17 for Sc 3d, Ga 4s and Ga 4p. A shell may have gaps between its marks, so its centre is a mean and needn't be a level. Weight in a distant band can pull a mark far out, and the centre too.", "Densities of states are of both spins, and are converged to about 5%, except beside narrow peaks and in dips. Those at the Fermi level are averaged over about 0.1 eV, so beside a steep edge they take in its tail.", "The rest of the states lies in shells that aren't named, such as most elements' outer s, or in no orbital, as between the atoms. Most metals' empty p shells aren't projected on, so their neighbours' counts and shares take in part of that weight.", "The d shell of Sc is wide enough to take in part of the neighbours' states, so its weight in the filled states and at the Fermi level can be too high."], "values": {"filled_shells": {"Sc 3d": {"electrons_per_atom": 1.8, "centre_eV": -2.37, "lower_mark_eV": -5.0, "upper_mark_eV": -0.4}, "Rh 4d": {"electrons_per_atom": 8.4, "centre_eV": -2.68, "lower_mark_eV": -4.2, "upper_mark_eV": -1.4}, "Ga 4s": {"electrons_per_atom": 1.2, "centre_eV": -7.06, "lower_mark_eV": -8.2, "upper_mark_eV": -1.9}, "Ga 4p": {"electrons_per_atom": 2.4, "centre_eV": -3.25, "lower_mark_eV": -4.9, "upper_mark_eV": -0.5}}, "states_at_the_fermi_level_per_eV_per_atom": 0.45, "mean_states_per_eV_per_atom_in_ranges_from_the_fermi_level": {"−1.5 to 0 eV": 0.58, "−0.3 to 0 eV": 0.39, "0 to 0.3 eV": 0.29, "0 to 1.5 eV": 0.5}, "shares_at_the_fermi_level_percent": {"Sc 3d": 44, "Ga 4p": 25, "Rh 4d": 20, "Ga 4s": 1, "the rest": 10}, "states_at_the_fermi_level_per_eV_per_atom_of_its_element": {"Sc 3d": 0.59, "Rh 4d": 0.2, "Ga 4s": 0.03, "Ga 4p": 0.51}}, "structure": {"cell": {"a": 4.4, "c": 8.373}, "sites": [["Sc", "1a", 0, 0, 0], ["Sc", "2d", "1/3", "2/3", 0.4153], ["Rh", "2c", 0, 0, 0.3217], ["Rh", "2d", "1/3", "2/3", 0.1045], ["Ga", "2d", "1/3", "2/3", 0.7856]], "relaxed_in": "r²SCAN", "starting_structure": "a calculated one from the Alexandria database"}, "ground_state": {"method": "r²SCAN", "program": "our DFT code", "energy_above_hull_meV_per_atom": 86, "magnetic_order": "none"}, "notes_on_the_results": {"notes": ["Within 1.5 eV of the Fermi level the density of states, per eV and atom and averaged over about 0.1 eV, is highest (0.99) at the lower end of that range. Within 1.5 eV of the Fermi level it is lowest (0.11) at +0.40 eV."]}, "run_times": {"this_property": ["Our DFT code, r²SCAN single point with density of states (9 atoms, 405 k-points, 2,312-point k-mesh for the density of states): 10 s on 16 vCPUs (AMD EPYC)."]}}